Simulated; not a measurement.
{"formula": "YScIr", "space_group": "P-62m", "property": "plasma frequency and Fermi velocity", "method": {"name": "r²SCAN", "program": "The DFT code and BoltzTraP2 26.3.1", "known_error": "In our tests on 28 metals, its plasma frequencies missed the measured ones by 13% in the median and were mostly too high, most of all in the magnets Fe and FeSn, at 1.7 and 2.6 times the measured."}, "notes": ["BoltzTraP2 interpolated the bands from 1470 irreducible k-points. The sums over the Fermi surface are at 300 K, without spin–orbit coupling. The plasma frequency is Drude's, unscreened. All electrons are taken to have one mean free path λ, which isn't calculated. Correlations that make electrons heavier are left out."], "caution": "The crystal's structure or ground state is in some doubt; see the notes after the results.", "values": {"plasma_frequency_eV": 2.63, "rms_fermi_velocity_1e5_m_per_s": 2.09, "resistivity_times_mean_free_path_1e-16_ohm_m2": 16.2, "lowest_plasma_frequency_eV": 2.52, "highest_plasma_frequency_eV": 2.85, "resistivity_times_mean_free_path_along_best_axis_1e-16_ohm_m2": 14.3, "resistivity_times_mean_free_path_along_worst_axis_1e-16_ohm_m2": 17.3}, "structure": {"cell": {"a": 7.12, "c": 4.46}, "sites": [["Y", "3f", 0.4142, 0, 0], ["Sc", "3g", 0.7468, 0, 0.5], ["Ir", "1a", 0, 0, 0], ["Ir", "2d", "1/3", "2/3", 0.5]], "relaxed_in": "r²SCAN", "starting_structure": "a calculated one from the Alexandria database"}, "ground_state": {"method": "r²SCAN", "program": "dft", "energy_above_hull_meV_per_atom": 37, "magnetic_order": "none"}, "notes_on_the_results": {"notes": ["The plasma frequency is 2.52 eV in the ab plane and 2.85 along c, with a root mean square of 2.63. On their own k-mesh, these sums have 1.32 states per eV and atom at the Fermi level.", "The resistivity times λ is 17.3 × 10⁻¹⁶ Ω m² in the ab plane and 14.3 along c, with a harmonic mean of 16.2.", "The remaining notes are on the crystal's structure and ground state.", "The crystal lies 37 meV per atom above another structure of this formula, one built by analogy with a form of CeIrAl, in space group Pnma."]}, "run_times": {"this_property": ["r²SCAN single point with band energies, 2 runs (9 atoms, 324 k-points): 26 s (bands at 48 k-points) and 32 s (bands at 96 k-points) on 4 vCPUs (AMD EPYC).", "r²SCAN single point with band energies, 7 runs (9 atoms, 324 k-points): from 11 s (bands at 320 k-points) to 30 s (bands at 1,470 k-points) on 16 vCPUs, summing to 2.1 min.", "BoltzTraP2, band interpolation and Boltzmann transport, 5 runs (9 atoms, 7 bands): from 4 s (48 irreducible k-points) to 19 s (1,470 irreducible k-points) on 4 vCPUs (Intel Xeon), summing to 37 s.", "Together these used 40 vCPU-minutes."]}}